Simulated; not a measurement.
{"fragment": "H2", "formula": "H2", "covered_by": "B*, 24 in the cell, or 23.3 a nm²", "face": "Ir(111)", "about": "Part of a network of reactions for the thermal atomic layer deposition of Ir on itself. The slab was cut from the crystal at rev-vdW-DF2's lattice (a = 3.859 Å), and is 11.1 Å thick, with its lowest 67% of atoms held. In rev-vdW-DF2's tests of this slab with Cl, CO and an adatom, a finer k-mesh than the energies' moved an energy of adsorption by up to 0.02 eV (1.0%), a wider cell (where the site was the same) by 0.05 eV (2.3%), and more held layers by 0.06 eV (2.9%), where the percentages are of those energies' mean size.", "method": "Plane-wave PAW DFT in our DFT code. rev-vdW-DF2 made the structures and vibrations, from starts that learned potentials proposed, and r²SCAN+rVV10, optB88-vdW and RPBE are single points on those structures. optB88-vdW is close kin to rev-vdW-DF2, so their agreement shows little. RPBE has no dispersion, so it binds large fragments too weakly, to the slab and to each other. A star marks what is adsorbed. Energies are electronic, with no zero-point energy unless they say so. PET-MAD ran with D3 dispersion. The slab is Ir96, with its lowest 64 atoms held, in a cell of 1.03 nm² by 30 Å, with a dipole correction. Its k-mesh is 2×2 shifted for structures and 3×3 shifted for energies, which are extrapolated from a Gaussian smearing of 0.2 eV. Each energy had a search for lower electronic states. rev-vdW-DF2's also tested for a magnet, and the other methods have spin only where it found one. In a bond or a structure the slab's atoms are marked (s) and the layer's (l), and z is from the slab's highest atom under the layer alone. Atoms count as bonded within 1.22 times the sum of their covalent radii plus 0.1 Å, and hollows of different stacking aren't told apart. Wavenumbers are with the slab held still, so by the reduced mass the stretch of a bond to one of its atoms is too low, by up to about half where that atom is much the lighter. The layer is held still too, so the stretch of a heavy atom's bond to one of its light atoms can be several times too low. The layer serves as the surface. Its atoms stay near their places in the lowest arrangement found in which all touch the slab, and none of the slab's moves by over about 1.8 Å. Each energy is taken against that layer alone. Whatever the equation names is added to the whole layer. Whether such a layer would form, or last at a process's temperature, isn't tested here.", "the_layer_alone_in_rev-vdW-DF2": {"copies_by_their_bonds": {"B to 3 Ir": 10, "B to 2 Ir": 8, "B to 1 Ir": 5, "no bond to the slab": 1}, "contacts_of_bonding_length_between_copies": {"B–B": 40}}, "known_errors": ["Against 9 binding energies of H, O and small molecules on Ru, Rh and Ir, derived from measurements, the mean absolute error was 0.33 eV (29% of the mean size) in rev-vdW-DF2, 0.49 (43%) in r²SCAN+rVV10, 0.33 (29%) in optB88-vdW and 0.29 (25%) in RPBE. In rev-vdW-DF2, all of them were too strong. RPBE's error is mostly that of NH₃ and two alkanes, which it binds too weakly or not at all. In rev-vdW-DF2, 7 differences between them of over 0.2 eV (0.61 on average) were 25% off, and 100% had the right sign. So rev-vdW-DF2 missed our pass mark (0.2 eV and 25%, with differences under 50% off and 85% right in sign). Trends between faces are barely tested. No measured case had a halogen, a precursor or a large ligand, or was on Mo or a compound.", "That check is of clean faces. Among spectators only two values were checked, water's binding among O on Ru and CO's barrier to burning among O on Rh (with 0.44 of a layer, against the measured 0.5), and the mean absolute error was 0.18 eV (20% of the mean size) in rev-vdW-DF2, 0.33 (37%) in r²SCAN+rVV10, 0.18 (21%) in optB88-vdW and 0.27 (30%) in RPBE. These are too few for a pass.", "A lower arrangement may exist. A fragment that is no step's reactant has seldom had such a start.", "Of 161 random states and tops on covered faces, a search twice as long from another seed found one lower by over 0.1 eV for 29 (18%), by 1.12 eV at most, and only a higher one for 25. It found one for 1 of the 2 that had none.", "In 14 random cases with no spin in the narrower cells, VASP's r²SCAN+rVV10 gave the saddles' heights over their two ends within 0.008 eV of this program's on average (1.0% of their mean size), and 0.04 eV at worst."], "search": "The learned potential PET-MAD relaxed 40 starts, and then 16 changes to the lowest. The starts brought the free molecule down onto the layer, so a lower form may lie behind a barrier. Another learned potential relaxed the lowest again, with more starts. DFT relaxed 5 of the proposed structures.", "reaction": "H2(g) → H2*", "its_energy_eV": {"covered": {"rev-vdW-DF2": -0.09, "r²SCAN+rVV10": -0.09, "optB88-vdW": -0.11, "RPBE": 0.03, "range": "0.14 eV, of values near zero (0.02 eV without RPBE)", "signs": "too near zero to tell"}, "clean": {"rev-vdW-DF2": -0.05, "r²SCAN+rVV10": -0.06, "optB88-vdW": -0.06, "RPBE": 0.02}}, "rise_from_the_clean_face_eV": {"rev-vdW-DF2": -0.04, "r²SCAN+rVV10": -0.03, "optB88-vdW": -0.05, "RPBE": 0.01, "range": "0.06 eV, of values near zero (0.02 eV without RPBE)", "signs": "too near zero to tell"}, "in_rev-vdW-DF2": {"bonded": "no bond to the slab", "bonded_on_the_clean_face": "no bond to the slab", "bonds_to_the_slab_Å": "none, and the nearest contact is 3.15 Å", "own_bonds_Å": {"H1–H2": 0.75}, "bader_charge_e": -0.01, "bader_charges_e": {"H1": -0.0, "H2": -0.01}, "work_function_eV": {"the_layer_alone": 5.17, "with_it": 5.16}, "wavenumbers_cm-1": "66 99 118 132 143 4260", "structure_Å": "H1 0.00 0.00 3.93; H2 0.39 -0.25 3.33"}, "run_times": ["a search for a fragment's layers with the learned potential PET-MAD (120 atoms): 2,383 s on 16 vCPUs (AMD EPYC).", "anneals by molecular dynamics, and relaxations with a learned potential, and not DFT (120 atoms): 101 s on one shared H100.", "relaxations with a learned potential, and not DFT, 2 runs (120 to 122 atoms): 3 to 5 s each on one shared H100.", "rev-vdW-DF2 relaxation of a slab in our DFT code, 9 runs (120 to 122 atoms): 115 to 513 s each on 16 vCPUs (AMD EPYC).", "rev-vdW-DF2 single point on a slab in our DFT code, with a search for lower electronic states, 4 runs (120 to 122 atoms): 51 to 1,048 s each on 16 vCPUs (AMD EPYC, Intel Xeon).", "a search for a fragment's poses with the learned potential PET-MAD (122 atoms): 184 s on 16 vCPUs (AMD EPYC).", "r²SCAN+rVV10 single point on a slab in our DFT code, with a search for lower electronic states, 2 runs (120 to 122 atoms): 254 to 334 s each on 16 vCPUs (AMD EPYC).", "optB88-vdW single point on a slab in our DFT code, with a search for lower electronic states, 2 runs (120 to 122 atoms): 79 to 110 s each on 16 vCPUs (AMD EPYC).", "RPBE single point on a slab in our DFT code, with a search for lower electronic states, 2 runs (120 to 122 atoms): 86 to 206 s each on 16 vCPUs (AMD EPYC, Intel Xeon).", "rev-vdW-DF2 force constants of an adsorbate by finite differences in our DFT code (122 atoms): 399 s on 16 vCPUs (AMD EPYC)."]}